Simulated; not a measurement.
{"formula": "OsSi", "space_group": "P2_13", "property": "relaxed structure and ground state", "method": {"name": "vdW-DF-cx", "program": "VASP 6.6.1", "in_general": "The crystal is relaxed with density functional theory in VASP, a plane-wave PAW code, using vdW-DF-cx, a nonlocal van der Waals functional, with spin. DFT starts from a learned potential's guess (PET-MAD or PET-OMat) where that lies near the starting structure, and from the starting structure too where the guess goes far. A few collinear magnetic orders are tried wherever a moment survives, and the relaxation keeps the starting symmetry unless such an order lowers it. All this is at 0 K, for perfectly ordered crystals, without zero-point energy, spin–orbit coupling or a Hubbard U. VASP gives the energies, forces and stresses, and our own optimiser moves the atoms and the cell, with the stress corrected for the finite cutoff."}, "structure": {"cell": {"a": 4.759}, "sites": [["Os", "4a", 0.1246, 0.1246, 0.1246], ["Si", "4a", 0.4136, 0.4136, 0.4136]], "relaxed_in": "vdW-DF-cx", "starting_structure": "a measured one from the Crystallography Open Database", "before_relaxation": {"space_group": "P2_13", "cell": {"a": 4.729}, "sites": [["Os", "4a", 0.11, 0.11, 0.11], ["Si", "4a", 0.41, 0.41, 0.41]]}}, "values": {"volume_Å3_per_atom": 13.47, "density_g_per_cm3": 13.46, "formation_energy_eV_per_atom": -0.357, "band_gap_eV": 0.49, "least_direct_gap_eV": 0.55, "magnetic_order": "none"}, "measured": ["Measured at an unlisted temperature: a = 4.729 Å (Korst et al., Journal of Physical Chemistry 61, 1541, 1957; COD 1527671). The relaxed volume is 1.9% larger. In the measured cell, the relaxed fractional coordinates put every atom within 0.12 Å of its measured place."], "notes_on_the_results": {"notes": ["Relaxed OsSi: space group P2_13, 8 atoms in the primitive cell, 13.47 Å³ per atom, 13.46 g/cm³", "Neighbours: Os has 7 Si (1 at 2.38, 3 at 2.42 and 3 at 2.76 Å) and 6 Os at 2.91 Å. Si has 7 Os (1 at 2.38, 3 at 2.42 and 3 at 2.76 Å). The shortest Si–Si distance is 2.96 Å.", "Formation energy: −0.357 eV per atom, from hcp Os (space group P6_3/mmc) and Si (space group Fd-3m).", "Magnetism: no moments survive from a start with parallel spins.", "Band gap (vdW-DF-cx): 0.49 eV, indirect, from a point near k = (0.28, 0, 0) to a point near k = (0.39, 0.07, 0). At their nearest, the two edges' k-points lie 0.17 Å⁻¹ apart. The least direct gap is 0.55 eV, at a point near k = (0.35, 0.07, 0). Here k is in the reciprocal axes of the conventional cell."]}, "run_times": {"this_calculation": ["VASP, vdW-DF-cx single point, 3 runs (8 atoms): from 27 s (250 k-points) to 31 s (54 k-points, spin-polarised, light settings) on 16 vCPUs (AMD EPYC), summing to 88 s.", "The learned potential PET-OMat, finite-difference Hessian to precondition DFT's relaxation (8 atoms): 12 s on 4 vCPUs (AMD EPYC).", "VASP, vdW-DF-cx relaxation (8 atoms, 5×5×5 k-mesh, 3 steps): 56 s on 16 vCPUs (AMD EPYC).", "VASP, vdW-DF-cx single point with band energies (8 atoms, 250 k-points, bands at 125 k-points): 95 s on 16 vCPUs (AMD EPYC).", "Together these used 65 vCPU-minutes."]}}